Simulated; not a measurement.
{"formula": "RaPb2P2", "space_group": "R-3m", "property": "relaxed structure and formation energy", "method": {"name": "r²SCAN+rVV10", "program": "dft", "known_error": "On layered crystals in our tests, it missed measured formation enthalpies by 0.08 eV per atom and volumes by 1.9% on average."}, "notes": ["A learned potential took the relaxation's first steps, and DFT finished it. No distortion of lower symmetry was looked for, except any that an order of spins or orbitals brings, so the crystal may be unstable against one.", "The values with spin–orbit coupling rest on a further run, with no atom moved. All the others leave it out. In our tests on four compounds of Pb, formation energies lay 0.12 eV per atom below measured enthalpies on average without the coupling, and 0.03 below with it.", "The hull is built from a list of measured and predicted phases of these elements, in the same method. Most of those were relaxed by a learned potential and then loosely by DFT, which in a few left the potential's cell as it was.", "Without spin–orbit coupling, which lowers free atoms of Tl, Pb, Bi and Po, the cohesive energy is too high.", "The formation energy is relative to bcc Ra, fcc Pb and black P (measured enthalpies usually start from red P or else from white P, which lies higher).", "Our list of phases has no other structure of this formula, so none was compared.", "Nearly all the compounds of Ra from which the hull is built are copies of like elements' compounds, so a missing competing phase is likelier than usual.", "Radium has no stable isotope, so this crystal is radioactive.", "Its two gaps alone don't show whether spin–orbit coupling has inverted the bands.", "Without spin–orbit coupling, the gap in r²SCAN+rVV10 of a compound of Pb, Bi or Po can be far wider than the real one, as it is in PbTe and Bi₂Te₃.", "With spin–orbit coupling a gap in r²SCAN+rVV10 is usually too narrow, unless the bands are inverted, so it needn't be nearer the real one than the gap without."], "caution": "Some of these results are doubtful; see the notes after them.", "structure": {"cell": {"a": 4.289, "c": 29.086}, "sites": [["Ra", "3a", 0, 0, 0], ["Pb", "6c", 0, 0, 0.2131], ["P", "6c", 0, 0, 0.4075]], "relaxed_in": "r²SCAN+rVV10", "before_relaxation": {"source": "a guess, made by putting other elements into another crystal's structure, with its cell estimated from like compounds, by learned potentials and a fit to DFT's volumes", "space_group": "R-3m", "cell": {"a": 4.31, "c": 29.639}, "sites": [["Ra", "3a", 0, 0, 0], ["Pb", "6c", 0, 0, 0.2126], ["P", "6c", 0, 0, 0.41]]}}, "values": {"formation_energy_eV_per_atom": -0.56, "energy_above_hull_meV_per_atom": 0, "cohesive_energy_eV_per_atom": 3.55, "band_gap_eV": 0.24, "gap_is_direct": true, "least_direct_gap_eV": 0.24, "density_g_per_cm3": 7.55, "volume_Å3_per_atom": 30.89, "magnetic_order": "none", "formation_energy_with_spin_orbit_eV_per_atom": -0.514, "band_gap_with_spin_orbit_eV": 0.06, "least_direct_gap_with_spin_orbit_eV": 0.06, "dimensions_of_bonding": 2, "is_polar": false, "nearest_neighbours_Å": {"Pb–P": 2.82, "Ra–P": 3.28}, "neighbours": {"Ra": "6 P at 3.28 Å [RaP₆ octahedron, angles 82 to 98°]", "Pb": "3 P at 2.82 Å [PbP₃ trigonal pyramid]", "P": "3 Pb at 2.82 Å and 3 Ra at 3.28 Å"}, "shortest_distances_of_other_pairs_Å": {"Pb–Pb": 3.66}, "lowest_mixture_of_other_formulas": [{"formula": "RaP2", "space_group": "P2_1/c", "share_of_atoms": 0.6, "formation_energy_eV_per_atom": -0.926, "structure_is_by_analogy": true}, {"formula": "Pb", "share_of_atoms": 0.4}], "energy_above_that_mixture_meV_per_atom": -4}, "notes_on_the_results": {"notes": ["With a gap as narrow as this crystal's, r²SCAN+rVV10 can put the wrong valley lowest, as it does in Ge.", "Through its 6 P, Ra shares edges with 6 Ra and 6 Pb, and corners with 6 Pb. Through its 3 P, Pb shares edges with 3 Ra, and corners with 3 Ra and 6 Pb (Pb–P–Pb 99°).", "The strongest bonds, judged by their lengths, form layers, and the shortest contact between those is Pb–Pb at 3.66 Å.", "The relaxed crystal is itself among the listed phases, one built by analogy with a form of BaPb₂P₂.", "No moments survive from a start with parallel spins.", "The band gap is direct, at Γ."]}, "run_times": {"relaxation_and_ground_state": ["The learned potential PET-MAD, first guess at the structure, which DFT may not use (5 atoms): 11 s on 4 vCPUs (AMD EPYC).", "r²SCAN+rVV10 single point, 4 runs (5 atoms): from 8 s (100 k-points, light settings) to 27 s (64 k-points, spin-polarised) on 4 vCPUs (Intel Xeon), summing to 60 s.", "r²SCAN+rVV10 relaxation (5 atoms, 121 k-points, 10 steps): 2.7 min on 4 vCPUs (Intel Xeon).", "r²SCAN+rVV10 relaxation (5 atoms, 338 k-points, 5 steps): 33 s on 16 vCPUs (Intel Xeon).", "r²SCAN+rVV10 single point with band energies, 2 runs (5 atoms, 196 k-points): 19 s (bands at 3 k-points) and 27 s (bands at 88 k-points) on 4 vCPUs (Intel Xeon).", "r²SCAN+rVV10+SOC single point with band energies (5 atoms, 100 k-points, bands at 8 k-points): 41 s on 4 vCPUs (Intel Xeon).", "r²SCAN+rVV10+SOC single point with band energies (5 atoms, 100 k-points, with a search for the band edges over many further k-points): 45 s on 16 vCPUs (Intel Xeon).", "Together these used 42 vCPU-minutes."]}}